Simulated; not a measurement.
{"formula": "PdIrTe6", "space_group": "R-3", "property": "Bader charges", "method": {"name": "r²SCAN+rVV10, with Bader's analysis of the density", "program": "our DFT code", "known_error": "In our tests on over 100 crystals, our DFT code's and VASP's mean charges of an element differed by 0.01 e in the median, and by about 0.3 e at most, in perchlorates, where our DFT code's match a calculation with all the electrons."}, "notes": ["A Bader charge is not an oxidation state: in a salt it's usually smaller, and in an alloy it also counts how the atoms share the space.", "Our own script averages the atoms' charges, and gives any maximum of the density on a bond between two like atoms of a non-metal or metalloid to those atoms.", "Electrons between the atoms, as in an electride, count as an atom's unless the density has a maximum there.", "The values leave out spin–orbit coupling."], "values": {"mean_charges_e": {"Pd": -0.2, "Ir": -0.44, "Te": 0.11}, "mean_basin_volumes_Å3": {"Pd": 18.4, "Ir": 20.3, "Te": 27.2}}, "structure": {"cell": {"a": 6.596, "c": 16.089}, "sites": [["Pd", "3a", 0, 0, 0], ["Ir", "3b", 0, 0, 0.5], ["Te", "18f", 0.0082, 0.3044, 0.2507]], "relaxed_in": "r²SCAN+rVV10", "starting_structure": "a calculated one from the Alexandria database"}, "ground_state": {"method": "r²SCAN+rVV10", "program": "our DFT code", "energy_above_hull_meV_per_atom": 87, "magnetic_order": "none"}, "run_times": {"this_property": ["Our DFT code, r²SCAN+rVV10 single point with Bader charges (8 atoms, 432 k-points): 14 s on 16 vCPUs (AMD EPYC)."]}}